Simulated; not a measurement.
{"formula": "BiSiSe3", "space_group": "R-3", "property": "Seebeck coefficient against doping and temperature", "of": {"carriers": "electrons"}, "method": {"name": "Boltzmann equation at a constant relaxation time, on r²SCAN's bands with spin–orbit coupling and without rVV10", "program": "The DFT code and BoltzTraP2 26.3.1", "known_error": "In our tests on 18 doped crystals with gaps under 1 eV in r²SCAN, it missed 76 measured coefficients by 24 μV/K in the median, and nine in ten by under 100."}, "notes": ["BoltzTraP2 interpolated the bands from 114 k-points that symmetry leaves distinct, and misses further points near the edges by about 1 meV.", "The undoped values hang on the gap, and the coefficient above all on the assumption that electrons and holes have the same relaxation time. At 300 K they hold only for a perfect crystal, since a real one's defects can outnumber so few carriers. At 300 K the coefficient can be tens of μV/K off, since the sums count no state over 18 kT from the Fermi level.", "Each mass is that of one parabolic band with as many electrons and the same conductivity or Seebeck coefficient. Those are of the electrons alone, and count the undoped crystal's own among them.", "The values without an axis are for grains of all orientations side by side.", "While one sign of carrier conducts, the coefficient depends on how the relaxation time changes with energy, and not on its length. The second set of values has scattering in proportion to the density of states, which in doped crystals missed measurements by more, nearly always falling short, and sometimes had the wrong sign.", "Doping only moves the Fermi level in the static crystal's bands, which is crude at 10²¹ per cm³. Phonon drag and polarons are left out, and whether the crystal can be so doped or so heated isn't calculated.", "The remaining notes are on the crystal's structure and ground state.", "The ground state's two gaps alone don't show whether spin–orbit coupling has inverted the bands.", "Without spin–orbit coupling, the gap in r²SCAN+rVV10 of a compound of Pb, Bi or Po can be far wider than the real one, as it is in PbTe and Bi₂Te₃.", "With spin–orbit coupling a gap in r²SCAN+rVV10 is usually too narrow, unless the bands are inverted, so it needn't be nearer the real one than the gap without."], "caution": "Some of these results are doubtful; see the notes after them.", "values": {"net_doping_per_cm3": [1e+18, 1e+19, 1e+20, 1e+21], "seebeck_coefficient_microvolt_per_K": {"300 K": [-317, -146, -60, -45], "600 K": [-430, -254, -124, -73], "900 K": [-169, -327, -188, -90]}, "seebeck_coefficient_with_scattering_by_density_of_states_microvolt_per_K": {"300 K": [-248, -81, 8, 17], "600 K": [-342, -158, -15, 35], "900 K": [-229, -220, -60, 37]}, "seebeck_coefficient_by_axis_microvolt_per_K": {"a": {"300 K": [-320, -149, -62, -37], "600 K": [-439, -258, -125, -63], "900 K": [-273, -335, -186, -81]}, "c": {"300 K": [-294, -119, -22, -127], "600 K": [-351, -212, -106, -157], "900 K": [262, -240, -215, -165]}}, "conductivity_over_relaxation_time_1e18_per_ohm_m_s": {"300 K": [0.12, 1.0, 6.6, 27], "600 K": [0.087, 0.81, 5.7, 25], "900 K": [0.17, 0.58, 4.4, 22]}, "conductivity_over_relaxation_time_by_axis_1e18_per_ohm_m_s": {"a": {"300 K": [0.15, 1.4, 9.4, 37], "600 K": [0.12, 1.1, 8.0, 34], "900 K": [0.2, 0.8, 6.2, 30]}, "c": {"300 K": [0.041, 0.33, 1.1, 7.5], "600 K": [0.025, 0.21, 0.98, 7.6], "900 K": [0.098, 0.15, 0.91, 7.3]}}, "undoped_seebeck_coefficient_microvolt_per_K": {"300 K": -324, "600 K": -136, "900 K": -39}, "undoped_seebeck_coefficient_with_scattering_by_density_of_states_microvolt_per_K": {"300 K": -669, "600 K": -321, "900 K": -168}, "undoped_seebeck_coefficient_by_axis_microvolt_per_K": {"a": {"300 K": -616, "600 K": -310, "900 K": -171}, "c": {"300 K": 480, "600 K": 390, "900 K": 350}}, "undoped_conductivity_over_relaxation_time_1e18_per_ohm_m_s": {"300 K": 3e-05, "600 K": 0.015, "900 K": 0.16}, "undoped_conductivity_over_relaxation_time_by_axis_1e18_per_ohm_m_s": {"a": {"300 K": 3.3e-05, "600 K": 0.017, "900 K": 0.17}, "c": {"300 K": 2.4e-05, "600 K": 0.011, "900 K": 0.12}}, "undoped_carriers_of_each_sign_per_cm3": {"300 K": 170000000000000.0, "600 K": 1.1e+17, "900 K": 1.5e+18}, "fermi_level_above_the_conduction_band_bottom_eV": {"300 K": [-0.03, 0.05, 0.2, 0.43], "600 K": [-0.13, 0.0, 0.17, 0.4], "900 K": [-0.22, -0.09, 0.11, 0.37]}, "conductivity_mass_in_electron_masses": {"300 K": [0.24, 0.27, 0.42, 1.0], "600 K": [0.33, 0.35, 0.5, 1.1], "900 K": [0.49, 0.5, 0.63, 1.3]}, "seebeck_mass_in_electron_masses": {"300 K": [0.25, 0.27, 0.44, 1.5], "600 K": [0.33, 0.35, 0.51, 1.3], "900 K": [0.48, 0.49, 0.62, 1.1]}, "highest_power_factor_over_relaxation_time_1e10_W_per_m_K2_s": {"300 K": 5.6, "600 K": 13, "900 K": 20}, "doping_at_that_power_factor_per_cm3": {"300 K": 1e+21, "600 K": 9e+20, "900 K": 6e+20}, "seebeck_coefficient_at_that_power_factor_microvolt_per_K": {"300 K": -45, "600 K": -75, "900 K": -113}, "with_a_coefficient_of_at_least_100_microvolt_per_K": {"highest_power_factor_over_relaxation_time_1e10_W_per_m_K2_s": {"300 K": 2.3, "600 K": 10}, "doping_at_that_power_factor_per_cm3": {"300 K": 2e+19, "600 K": 2e+20}, "seebeck_coefficient_at_that_power_factor_microvolt_per_K": {"300 K": -113, "600 K": -101}}, "gap_of_these_bands_eV": 0.53}, "structure": {"cell": {"a": 6.797, "c": 20.546}, "sites": [["Bi", "6c", 0, 0, 0.1671], ["Si", "6c", 0, 0, 0.4442], ["Se", "18f", 0.0018, 0.3207, 0.5908]], "relaxed_in": "r²SCAN+rVV10", "starting_structure": "a guess, made by putting other elements into another crystal's structure, and relaxing or resizing it with learned potentials"}, "ground_state": {"method": "r²SCAN+rVV10", "program": "dft", "energy_above_hull_meV_per_atom": 0, "magnetic_order": "none"}, "notes_on_the_results": {"notes": ["The undoped crystal's own electrons and holes change the coefficient by 10 μV/K or more up to 10¹⁸ per cm³ at 600 K and up to 10¹⁹ at 900 K, and the second set's often at heavier doping and lower temperature too. Those values hang on the gap, and on giving electrons and holes the same relaxation time. r²SCAN usually makes a gap too narrow. HSE06 gives these bands a gap of 0.72 eV.", "The bands have a gap of 0.53 eV, against a gap of 1.07 eV without spin–orbit coupling.", "Within 0.3 eV of their bottom, the conduction bands have minima at the zone-boundary point k = (0, 0, 1.5) (one valley). Here k is in the reciprocal axes of the conventional cell. Valleys with a barrier of under 15 meV between them count as one.", "The highest power factor is sought among the dopings of 10¹⁷ to 10²¹ per cm³ that give the coefficient the carriers' own sign, and leave the Fermi level within 0.5 eV of the gap. At 300 K it is still rising at one of those limits. At 300 and 600 K its coefficient is under 100 μV/K in size, so the carriers' own conduction of heat would leave a poor thermoelectric."]}, "run_times": {"this_property": ["r²SCAN single point, 2 runs (10 atoms): 10 s (50 k-points) and 22 s (196 k-points) on 4 vCPUs (Intel Xeon).", "r²SCAN single point with band energies, 2 runs (10 atoms, 50 k-points): 9 s (bands at 3 k-points) and 19 s (bands at 36 k-points) on 4 vCPUs.", "r²SCAN+SOC single point with band energies, 3 runs (10 atoms, 50 k-points): from 16 s (bands at 28 k-points) to 29 s (bands at 79 k-points) on 16 vCPUs (AMD EPYC), summing to 62 s.", "BoltzTraP2, band interpolation and Boltzmann transport (10 atoms, 5 bands, 114 irreducible k-points): 3 s on 4 vCPUs (AMD EPYC).", "BoltzTraP2, band interpolation and search for valleys (10 atoms, 5 bands, 114 irreducible k-points): 2 s on 4 vCPUs (AMD EPYC).", "Together these used 21 vCPU-minutes."]}}